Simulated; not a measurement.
{"material": "amorphous Ge₄₅Ti₄₀Si₁₅ oxide", "family": "optical oxide films and glasses", "design": {"base": "Ge", "second": "Si", "second_percent": 15, "third": "Ti", "third_percent": 40, "fourth": null, "fourth_percent": 0}, "nominal_atomic_percent": {"Ge": 15.0, "O": 66.67, "Si": 5.0, "Ti": 13.33}, "method": "One cell of this glass, which learned potentials quenched from the melt and DFT then relaxed. One cell's values scatter about the glass's. Springs kept the hot anions from pairing. So fast a quench leaves more disorder than a real glass has, and the composition may really crystallise or unmix. VASP then calculated the cells in r²SCAN+rVV10 at one k-point, without spin. A cell counts as relaxed if no force is over 0.15 eV/Å. A learned potential proposes how the ions follow a strain or a field, and directions in which it slides are pinned. That can leave one cell's modulus a fifth too high. The moduli are Voigt's averages, an upper bound. Neighbours are counted within 1.32 times the cation's usual distance to its three nearest anions, and their means are over the cations. The mean bond length averages each kind of bond's median. The formation energy is from the elements' crystals and molecules, whose runs had their own cutoff and k-meshes, with no correction. The electrons' responses are plain r²SCAN's. The spectrum is of independent electrons on a finer mesh, with the empty bands raised by HSE06's shift. Tauc's line is fitted where α is 30,000 to 200,000 per cm, and no gap is given where it ends well below the cells' lowest transitions. The index is at 633 nm, from ε∞ in a finite field, with that spectrum's dispersion.", "check_against_measurements": {"summary": "Against measurements on dense films and bulk glasses of oxides and oxynitrides, this method's mean error, and its root-mean-square error in a change, were: density 1% low and 5% (45 cases); Young's modulus 18% low and 21% (29 cases); index 1% high and 3% (34 cases); dielectric constant κ 3% low and 37% (76 cases); Tauc gap 13% low and 23% (31 cases, and 1 with no value). Over amorphous materials of all sorts, they were 1% high and 2% for 50 bond lengths, and 1% high and 13% for 53 coordination numbers. No formation energy or thermal conductivity was compared.", "properties": {"density": {"bar": "met", "least_change_taken_as_resolved": "12%"}, "Young's modulus": {"bar": "missed, with an error in a change of 21% (23% among films), against a bar of 11% and 64% for predicting no change", "least_change_taken_as_resolved": "26%"}, "refractive index": {"bar": "missed, with an error in a change of 4.1% among films, against a bar of 3.5% and 19% for predicting no change", "least_change_taken_as_resolved": "7%"}, "dielectric constant κ": {"bar": "missed, with an error in a change of 37% (45% among films), against a bar of 15% and 90% for predicting no change", "least_change_taken_as_resolved": "57%"}, "Tauc gap": {"bar": "missed, with an error in a change of 23%, against a bar of 9% and 39% for predicting no change", "least_change_taken_as_resolved": "26%"}, "mean bond length": {"bar": "missed, with an error in a change of 2.7% among films, against a bar of 2% and 22% for predicting no change", "least_change_taken_as_resolved": "4%"}, "mean coordination number": {"bar": "missed, with an error in a change of 13% (15% among films), against a bar of 10% and 69% for predicting no change", "least_change_taken_as_resolved": "17%"}}}, "atoms_in_the_cell": {"Ge": 15, "O": 66, "Si": 5, "Ti": 13}, "density_g_per_cm3": 3.67, "mean_coordination": 4.576, "mean_bond_length_angstrom": 1.809, "formation_energy_ev_per_atom": -2.5, "static_dielectric_constant": 10.38, "refractive_index": 1.885, "tauc_gap_ev": 4.429, "electronic_dielectric_constant": 3.424, "hse06_gap_between_levels_at_gamma_ev": 4.383, "failures": ["It gave no elastic constants. They came out unstable, which this method's noise can cause."], "structure_from_the_learned_potential": {"cubic_cell_side_angstrom": 10.978, "positions_angstrom": {"Ge": [[10.85, 4.907, 2.364], [1.893, 4.285, 8.391], [0.181, 1.743, 7.242], [8.988, 5.727, 7.197], [6.123, 2.674, 7.937], [4.064, 0.07, 7.984], [9.527, 1.589, 0.39], [5.531, 7.293, 3.641], [8.164, 10.577, 2.212], [7.46, 8.448, 9.889], [10.119, 7.346, 0.159], [5.137, 3.756, 0.868], [4.052, 8.35, 6.512], [2.956, 5.801, 0.015], [1.324, 1.961, 1.638]], "O": [[3.392, 4.165, 7.543], [10.346, 5.214, 6.146], [8.917, 2.804, 1.498], [4.911, 9.574, 7.514], [7.605, 1.087, 3.096], [2.824, 7.376, 4.046], [1.319, 5.826, 7.609], [9.783, 2.467, 9.901], [7.444, 2.248, 9.001], [4.763, 5.737, 3.495], [4.432, 6.144, 10.097], [0.613, 7.965, 5.657], [10.019, 1.657, 3.904], [1.121, 2.731, 8.353], [6.026, 9.042, 10.656], [2.414, 0.138, 7.39], [2.511, 8.353, 7.553], [8.231, 9.602, 8.818], [1.972, 4.634, 10.094], [0.912, 1.996, 5.679], [5.811, 4.337, 8.344], [8.509, 8.007, 0.247], [5.477, 1.796, 4.535], [8.725, 4.61, 8.528], [2.29, 6.628, 1.527], [9.573, 2.478, 7.292], [5.463, 2.719, 2.193], [9.412, 9.68, 2.996], [9.083, 9.427, 5.789], [2.968, 9.524, 5.502], [7.022, 6.971, 9.078], [2.561, 5.201, 5.279], [6.993, 2.8, 6.424], [1.574, 1.372, 3.253], [5.155, 0.539, 0.864], [6.454, 4.735, 0.26], [3.342, 9.472, 0.514], [4.194, 10.793, 3.133], [0.192, 8.678, 0.57], [1.848, 9.233, 2.712], [0.281, 8.893, 8.199], [9.196, 7.411, 7.562], [10.66, 6.713, 9.619], [10.808, 0.032, 7.39], [6.542, 9.994, 2.358], [4.747, 2.713, 10.438], [10.111, 6.017, 1.291], [4.999, 4.223, 5.554], [0.477, 10.47, 4.875], [7.27, 3.77, 4.075], [0.112, 0.99, 0.866], [0.816, 3.647, 1.623], [3.77, 0.322, 9.672], [9.505, 4.462, 3.406], [3.683, 4.672, 1.283], [2.218, 7.371, 10.211], [4.357, 6.589, 6.722], [9.73, 7.063, 4.256], [8.525, 0.155, 0.571], [2.774, 1.718, 0.773], [5.107, 8.421, 4.94], [4.667, 8.231, 2.396], [7.744, 5.745, 5.959], [0.928, 5.553, 3.594], [7.2, 6.912, 3.387], [4.923, 1.509, 7.53]], "Si": [[6.13, 3.171, 5.106], [8.866, 2.963, 8.656], [0.481, 1.078, 4.415], [4.067, 1.302, 10.891], [3.862, 5.096, 6.292]], "Ti": [[5.069, 9.606, 1.068], [1.926, 8.485, 1.052], [2.933, 5.86, 3.303], [0.752, 6.156, 5.446], [1.209, 7.35, 8.729], [5.593, 1.005, 2.899], [1.39, 9.772, 6.748], [8.367, 5.846, 4.257], [3.365, 9.275, 3.711], [10.171, 8.93, 4.494], [8.652, 2.677, 3.271], [9.485, 9.188, 7.589], [6.039, 5.547, 9.639]]}}, "structure_relaxed_by_dft": {"cubic_cell_side_angstrom": 10.958, "positions_angstrom": {"Ge": [[10.83, 4.907, 2.353], [1.891, 4.271, 8.376], [0.183, 1.735, 7.226], [8.965, 5.725, 7.179], [6.105, 2.683, 7.967], [4.062, 0.072, 7.968], [9.505, 1.577, 0.376], [5.534, 7.279, 3.616], [8.145, 10.524, 2.178], [7.426, 8.468, 9.861], [10.078, 7.356, 0.152], [5.117, 3.759, 0.9], [4.057, 8.319, 6.495], [2.922, 5.805, 0.033], [1.324, 1.964, 1.629]], "O": [[3.398, 4.146, 7.542], [10.321, 5.214, 6.116], [8.897, 2.807, 1.477], [4.91, 9.553, 7.499], [7.586, 1.069, 3.048], [2.821, 7.342, 4.044], [1.312, 5.809, 7.586], [9.796, 2.445, 9.866], [7.438, 2.247, 9.019], [4.767, 5.714, 3.49], [4.417, 6.138, 10.115], [0.611, 7.95, 5.643], [10.022, 1.641, 3.854], [1.125, 2.711, 8.348], [5.978, 9.06, 10.605], [2.406, 0.136, 7.382], [2.508, 8.317, 7.531], [8.21, 9.617, 8.788], [1.956, 4.63, 10.077], [0.913, 2.011, 5.664], [5.81, 4.356, 8.354], [8.469, 8.033, 0.254], [5.488, 1.746, 4.565], [8.725, 4.603, 8.516], [2.252, 6.629, 1.542], [9.553, 2.469, 7.266], [5.422, 2.728, 2.241], [9.42, 9.664, 2.964], [9.088, 9.42, 5.753], [2.964, 9.494, 5.487], [7.019, 6.969, 9.069], [2.573, 5.178, 5.273], [6.989, 2.792, 6.453], [1.611, 1.387, 3.247], [5.167, 0.55, 0.88], [6.443, 4.741, 0.304], [3.299, 9.508, 0.554], [4.193, 10.739, 3.106], [0.171, 8.705, 0.544], [1.788, 9.187, 2.738], [0.29, 8.884, 8.179], [9.185, 7.414, 7.529], [10.623, 6.711, 9.595], [10.784, 0.019, 7.356], [6.536, 9.909, 2.352], [4.756, 2.72, 10.432], [10.083, 6.048, 1.311], [5.001, 4.192, 5.546], [0.506, 10.459, 4.866], [7.27, 3.725, 4.084], [0.105, 0.974, 0.885], [0.814, 3.653, 1.599], [3.799, 0.305, 9.663], [9.479, 4.452, 3.386], [3.644, 4.662, 1.306], [2.2, 7.381, 10.202], [4.376, 6.564, 6.72], [9.708, 7.058, 4.226], [8.49, 0.145, 0.537], [2.773, 1.716, 0.76], [5.106, 8.398, 4.923], [4.633, 8.196, 2.374], [7.721, 5.745, 5.934], [0.934, 5.521, 3.602], [7.201, 6.89, 3.333], [4.891, 1.536, 7.527]], "Si": [[6.136, 3.135, 5.124], [8.858, 2.957, 8.64], [0.504, 1.084, 4.397], [4.076, 1.302, 10.875], [3.876, 5.072, 6.287]], "Ti": [[5.047, 9.598, 1.074], [1.894, 8.492, 1.051], [2.941, 5.823, 3.293], [0.772, 6.137, 5.445], [1.198, 7.34, 8.704], [5.582, 1.001, 2.913], [1.382, 9.75, 6.722], [8.357, 5.835, 4.236], [3.335, 9.238, 3.696], [10.169, 8.905, 4.466], [8.638, 2.661, 3.253], [9.47, 9.192, 7.559], [6.032, 5.557, 9.661]]}}, "run_times": ["melt and quench on the learned potential PET-MAD-S 1.6 (with VASP's single points, to correct its pressure), 6 runs (99 to 102 atoms): 8,168 to 12,811 s each on 4 vCPUs (AMD EPYC).", "r²SCAN+rVV10 relaxation in VASP, 6 runs (99 to 102 atoms): 688 to 2,841 s each on 16 vCPUs (AMD EPYC, Intel Xeon).", "r²SCAN response to a field in VASP, 4 runs (99 to 102 atoms): 2,881 to 4,097 s each on 16 vCPUs (AMD EPYC).", "r²SCAN+rVV10 force constants in VASP, 4 runs (99 to 102 atoms): 1,503 to 1,816 s each on 16 vCPUs (AMD EPYC).", "r²SCAN+rVV10 elastic constants in VASP, 5 runs (99 to 102 atoms): 1,656 to 3,212 s each on 16 vCPUs (AMD EPYC).", "HSE06 levels in VASP, 4 runs (99 to 102 atoms): 315 to 1,572 s each on 16 vCPUs (AMD EPYC).", "r²SCAN optical spectrum in VASP, 4 runs (99 to 102 atoms): 547 to 1,484 s each on 16 vCPUs (AMD EPYC, Intel Xeon).", "r²SCAN+rVV10 elastic constants in VASP, with no result: 3,276 s on 16 vCPUs (AMD EPYC)."]}